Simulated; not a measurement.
{"formula": "Bi", "space_group": "R-3m", "property": "the elastic constants, and the bulk, shear and Young's moduli", "method": {"name": "small strains, starting from the crystal as relaxed in revTPSS", "program": "VASP 6.6.1", "run_in": "revTPSS", "as_run": ["VASP strained the relaxed crystal, in revTPSS."], "in_general": "The cell is strained slightly along each independent direction, its atoms are relaxed, and the elastic constants are read from the stresses, in the ground state's own method and magnetic order. The moduli are Hill's means for a dense polycrystal at 0 K. They say how a perfect crystal gives at first, and nothing of when it yields or breaks. Our DFT code, VASP or ABINIT gives the forces and stresses, and our own scripts fit the constants to them. Outside our DFT code they also relax the atoms, and they correct VASP's stress for its cutoff."}, "notes": ["VASP strained the relaxed crystal, in revTPSS."], "caution": "Some of these results are doubtful; see the notes after them.", "structure": {"cell": {"a": 4.543, "c": 11.672}, "sites": [["Bi", "6c", 0, 0, 0.2362]], "relaxed_in": "revTPSS", "starting_structure": "a measured one from the Crystallography Open Database"}, "values": {"bulk_modulus_in_GPa": null, "shear_modulus_in_GPa": null, "Young's_modulus_in_GPa": null}, "notes_on_the_results": {"notes": ["Stiffness: no reliable result. The energy jumps in a strained cell, as it does where the electrons end in another state, so the stresses give no reliable elastic constants.", "A linear fit to the stresses all the same gives, in GPa, C₁₁ = 78.6, C₁₂ = 25.0, C₁₃ = 27.1, C₃₃ = 41.7, C₄₄ = 19.4, C₁₄ = −12.5 (atoms relaxed under strains of about 1%, x along a and y in the plane of a and b). Hill's mean of those gives a bulk modulus of 37.9 GPa and a shear modulus of 17.9 GPa. These numbers may be far off, and don't count as results."]}, "run_times": {"this_calculation": ["The learned potential PET-OMat, finite-difference Hessian to precondition DFT's relaxation, 4 runs (2 atoms): 11 to 12 s each on 4 vCPUs (AMD EPYC), summing to 45 s.", "VASP, revTPSS relaxation in a fixed cell for the elastic constants, 4 runs (2 atoms, 18×18×18 k-mesh): from 7.0 min (2 steps) to 15 min (3 steps) on 32 vCPUs (AMD EPYC), summing to 41 min.", "Together these used 22 vCPU-hours."]}}